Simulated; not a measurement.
{"property": "core-level binding energies and their shifts (XPS)", "surface": "hydroxylated monoclinic HfO₂(001), with 7.6 bridging OH per nm²", "species": "What this step leaves on the surface.", "step": "First ligand exchange, on hydroxylated monoclinic HfO₂(001), with 7.6 bridging OH per nm²: Hf(NEtMe)₄ binds at O–H and loses NEtMe as HNEtMe", "equation": "O–H* + Hf(NEtMe)₄ → O–Hf(NEtMe)₃* + HNEtMe", "notation": "A star marks what is bound to the surface. NEtMe is ethylmethylamido.", "molecules": ["Hf(NEtMe)₄, tetrakis(ethylmethylamido)hafnium (TEMAH)", "HNEtMe, ethylmethylamine"], "structure_from": "r²SCAN+rVV10 in our DFT code relaxed it, after a search with a learned potential. In that functional the step's energy is -2.85 eV, where a negative one is downhill. That doesn't show that the step occurs, and the product may have lower forms.", "series": ["Core levels after a step on several surfaces: Hf(NEtMe)₄ binds at X–H and loses NEtMe as HNEtMe, changing the surface", "Core levels after a step on hydroxylated monoclinic HfO₂(001), with 7.6 bridging OH per nm²: HfL₄ binds at O–H and loses L as HL, changing the ligand L", "Core levels after a step on hydroxylated monoclinic HfO₂(001), with 7.6 bridging OH per nm²: Hf(NEtMe)₄ loses one NEtMe after another, the first as it arrives from the gas, changing the number of ligands already lost"], "slab": "The slab was cut from the bulk crystal, with 4 trilayers, of which the lowest is held. Water was split on it, at places that were sought with the learned potential PET-MAD and ranked in r²SCAN+rVV10. Its back has the same ending, which is held too. Here its cell has 72 O, 33 Hf, 39 H, 9 C and 3 N in all, on 1.06 nm², which makes 0.95 of the added species per nm².", "definition": "A binding energy is the energy that takes one electron out of that atom's core shell, with the other electrons relaxed and the nuclei held, as in the main line of an X-ray photoelectron spectrum (XPS). It counts from the clean face's vacuum level, with the substrate's own lines held where they are on the clean face, as spectra are aligned in practice. A measured spectrum counts from the sample's Fermi level, and so lies several eV lower, so it's the distances between the lines here, the substrate's included, that compare with one. A shift is this line less the other, so that a positive one is a higher binding energy. Its initial-state part is the change in the depth of the shell's Kohn–Sham level without a hole, and its final-state part is the rest, which is negative where the hole is better screened. Satellites, multiplets and vibrations are left out.", "method": "Plane-wave PAW DFT in VASP 6.6.1, in r²SCAN, HSE06 and PBEsol, all on that one structure, with a cutoff of 450 eV, real-space projectors, Gaussian smearing of 0.05 eV, the Γ point, and the Coulomb kernel cut off across the vacuum. The PAW files are O, Hf_sv_GW, H, C and N_GW. Each energy is the difference of two self-consistent total energies, with and without the hole (ΔSCF). The hole is spherical and has no spin, and the rest of the core is frozen. The runs have no spin. The electron leaves the slab. Our own classical correction turns the thin slab, with a hole in every cell, into a thick solid with one hole. It treats the hole as a charge in a layered dielectric (after Komsa and Pasquarello, Phys. Rev. Lett. 110, 095505, 2013), whose permittivity is the slab's own answer to a field in r²SCAN. With a hole the bands' fillings are held, with few or no empty bands, so VASP's warnings of too few bands and of their order are expected. The energy is minimised until a step gains under 3 meV, or for at most 16 steps (twice, if those still gain over 30), in PBEsol from the ground state's orbitals, and then in each other functional from the last one's. That aims at the state which grows out of the ground state, though where the hole pulls an empty level down, electrons can drift into it. Charges are Bader's, from critic2, and count the hole's own. They're only a rough guide to a shift, since a hole makes its atom's basin swell, and the border between two atoms of one element moves easily. So a species' gain of Bader electrons overstates what the hole draws from the slab, most of all where its atom is bonded to the surface. A bond here is a distance within about 0.4 Å of the sum of two covalent radii.", "scale": "The calculation gives only differences, so each functional is made to match one measured line of each element, which no shift depends on: Hf 4f7/2 at 14.2 eV from the Fermi level in hafnium (as given by the X-Ray Data Booklet), with HSE06 made to match r²SCAN on HfCl4 gas instead; N 1s at 405.52 eV in NH3 gas (as given by Jana and Herbert, 2023); C 1s at 290.84 eV in CH4 gas (as given by Wang and Chong, 2025); O 1s at 539.9 eV in H2O gas (as given by Ozaki et al., 2016). ", "known_errors": "Our lab check was on OH, water and small molecules on oxides, half of them on TiO₂. r²SCAN missed 14 measured shifts between two lines of one element in one sample by 0.30 eV on average, or 11% of their mean size (HSE06 by 0.31 eV and PBEsol by 0.29 eV), and by 1.1 at most, and had the right sign in 14 of the 14 of 0.2 eV or more. It missed 4 distances between lines of unlike elements by 0.34 eV on average, or 0.16% (HSE06 by 0.26 eV and PBEsol by 0.53 eV), and by 0.5 at most. That met our own marks. It had no case like this one, with such a species on this sort of substrate, so these values' errors may be larger. A transition metal's own line in a compound is less sure: r²SCAN missed 6 measured shifts of Ti, Cr, Fe and Co between gases by 0.45 eV on average, or 18% (HSE06 by 0.30 eV). The scale of Hf is set in a metallic crystal, and carries over to other materials less well. On such scales r²SCAN's binding energies of gases were off from measurements by -0.1 to +0.1 eV for Sn, -1.2 to -0.3 eV for Ti, -1.1 to -0.3 eV for Cr, +0.3 to +0.4 eV for Fe and +0.2 to +0.9 eV for Co (at most 0.3%), and no other element was tested. A distance between such a line and another element's has that error too, and shifts between like compounds should be surer. On the molecules by which we chose the PAW files, r²SCAN's shifts differed on average from those of all-electron PySCF, whose whole core relaxes, by 0.04 eV for Hf (2%; 3 molecules; 0.25 eV in the final-state part alone), 0.04 eV for N (1%; 8 molecules; 0.02 eV in the final-state part alone), 0.05 eV for C (1%; 10 molecules; 0.03 eV in the final-state part alone) and 0.03 eV for O (2%; 8 molecules; 0.05 eV in the final-state part alone). In tests on a few insulators and semiconductors, a line moved by 0.03 eV on average and 0.16 at most with the holes twice as far apart, at the same coverage (21 holes, in PBEsol); by 0.03 eV on average and 0.10 at most with a thicker slab (9 holes, in PBEsol); by 0.01 eV on average and 0.08 at most with a finer k-mesh (15 holes, in PBEsol); by 0.03 eV on average and 0.13 at most with a cutoff of 600 eV and exact projectors (9 holes, in r²SCAN). Between our thin slabs of one compound, the distance of the substrate's own lines from each other varies by up to about 0.4 eV (0.7 in SrTiO₃). No shift of a surface species from a free molecule was checked against measurements, and such a one also has the error of the face's vacuum level. The lines are for this coverage, and include the field of the species in the other cells. In three PBEsol tests outside metals, a quarter of the coverage moved a line by 0.14 to 0.37 eV, or 14 to 27% of the species' change to the vacuum level. A line also depends on its structure: bonds 0.02 Å shorter moved one molecule's Hf 4f by 0.22 eV.", "substrate": {"about": "Its own lines are of a hole on one atom near the clean slab's middle, which is only 5 Å under its outermost atoms, moved by their initial-state shifts to the mean of that element's atoms there.", "binding_energy_eV": {"Hf 4f7/2": {"r²SCAN": 21.39, "HSE06": 21.39, "PBEsol": 21.0}, "O 1s": {"r²SCAN": 535.3, "HSE06": 535.31, "PBEsol": 535.4}}, "standard_deviation_of_those_atoms'_levels_in_r²SCAN_eV": {"Hf": 0.03, "O": 0.16}, "electronic_permittivity_in_the_slab's_middle_in_r²SCAN": 4.3, "change_of_the_vacuum_level_from_the_clean_face's_in_r²SCAN_eV": -0.52}, "lines": [{"line": "Hf 4f7/2", "atom": "Hf1", "which_is": "Hf in C9H24HfN3, bonded to 3 N, and to 3 O of the surface", "atoms_like_it_with_itself": 1, "bond_lengths_ang": {"N": [2.07, 2.08, 2.19], "surface O": [2.15, 2.2, 2.26]}, "height_over_the_clean_face's_outermost_heavy_atom_ang": 1.2, "binding_energy_eV": {"r²SCAN": 20.64, "HSE06": 20.64, "PBEsol": 20.28}, "shifts": [{"from": "the substrate's own line", "eV": {"r²SCAN": -0.75, "HSE06": -0.75, "PBEsol": -0.72}, "initial-state_part_in_r²SCAN_eV": -0.75, "final-state_part_in_r²SCAN_eV": 0.0}, {"from": "free Hf(NEtMe)4's Hf bonded to 4 N", "eV": {"r²SCAN": 0.51, "HSE06": 0.52, "PBEsol": 0.42}, "initial-state_part_in_r²SCAN_eV": 1.33, "final-state_part_in_r²SCAN_eV": -0.82}], "in_r²SCAN": {"bader_charge_without_and_with_the_hole_e": [2.51, 2.55], "species'_gain_of_bader_electrons_with_the_hole": 0.3, "correction_for_the_hole's_images_already_included_eV": 3.51}}, {"line": "N 1s", "atom": "N2", "which_is": "N in C9H24HfN3, bonded to 2 C and Hf, and to Hf of the surface", "atoms_like_it_with_itself": 1, "bond_lengths_ang": {"C": [1.47, 1.49], "Hf": [2.19], "surface Hf": [2.44]}, "height_over_the_clean_face's_outermost_heavy_atom_ang": 1.3, "binding_energy_eV": {"r²SCAN": 402.74, "HSE06": 402.86, "PBEsol": 402.88}, "shifts": [{"from": "free Hf(NEtMe)4's N bonded to 2 C and Hf", "eV": {"r²SCAN": -0.02, "HSE06": 0.05, "PBEsol": -0.06}, "initial-state_part_in_r²SCAN_eV": 0.96, "final-state_part_in_r²SCAN_eV": -0.98}], "in_r²SCAN": {"bader_charge_without_and_with_the_hole_e": [-1.29, -1.21], "species'_gain_of_bader_electrons_with_the_hole": 0.2, "correction_for_the_hole's_images_already_included_eV": 3.49}}, {"line": "C 1s", "atom": "C3", "which_is": "C in C9H24HfN3, bonded to 3 H and N", "atoms_like_it_with_itself": 3, "bond_lengths_ang": {"H": [1.09, 1.09, 1.1], "N": [1.47]}, "height_over_the_clean_face's_outermost_heavy_atom_ang": 1.6, "binding_energy_eV": {"r²SCAN": 290.1, "HSE06": 290.16, "PBEsol": 290.03}, "shifts": [{"from": "free Hf(NEtMe)4's C bonded to 3 H and N (the mean of 4 such atoms, at 290.79 eV in r²SCAN, which lie from 290.73 to 290.92)", "eV": {"r²SCAN": -0.69, "HSE06": -0.66, "PBEsol": -0.73}, "initial-state_part_in_r²SCAN_eV": 0.41, "final-state_part_in_r²SCAN_eV": -1.1}], "in_r²SCAN": {"bader_charge_without_and_with_the_hole_e": [0.39, -0.79], "species'_gain_of_bader_electrons_with_the_hole": 0.15, "range_of_the_like_atoms'_initial-state_shifts_from_this_one_eV": [-0.04, 0.07], "correction_for_the_hole's_images_already_included_eV": 3.49}}, {"line": "N 1s", "atom": "N4", "which_is": "N in C9H24HfN3, bonded to 2 C and Hf", "atoms_like_it_with_itself": 2, "bond_lengths_ang": {"C": [1.45, 1.45], "Hf": [2.08]}, "height_over_the_clean_face's_outermost_heavy_atom_ang": 2.5, "binding_energy_eV": {"r²SCAN": 402.31, "HSE06": 402.37, "PBEsol": 402.46}, "shifts": [{"from": "free Hf(NEtMe)4's N bonded to 2 C and Hf", "eV": {"r²SCAN": -0.44, "HSE06": -0.44, "PBEsol": -0.47}, "initial-state_part_in_r²SCAN_eV": 0.39, "final-state_part_in_r²SCAN_eV": -0.83}], "in_r²SCAN": {"bader_charge_without_and_with_the_hole_e": [-1.3, -1.2], "species'_gain_of_bader_electrons_with_the_hole": 0.16, "range_of_the_like_atoms'_initial-state_shifts_from_this_one_eV": [0.0, 0.15], "correction_for_the_hole's_images_already_included_eV": 3.6}}, {"line": "C 1s", "atom": "C5", "which_is": "C in C9H24HfN3, bonded to 2 H, N and C", "atoms_like_it_with_itself": 3, "bond_lengths_ang": {"H": [1.09, 1.1], "N": [1.46], "C": [1.53]}, "height_over_the_clean_face's_outermost_heavy_atom_ang": 3.7, "binding_energy_eV": {"r²SCAN": 290.36, "HSE06": 290.4, "PBEsol": 290.36}, "shifts": [{"from": "free Hf(NEtMe)4's C bonded to 2 H, N and C", "eV": {"r²SCAN": -0.46, "HSE06": -0.45, "PBEsol": -0.47}, "initial-state_part_in_r²SCAN_eV": 0.45, "final-state_part_in_r²SCAN_eV": -0.91}], "in_r²SCAN": {"bader_charge_without_and_with_the_hole_e": [0.38, -0.74], "species'_gain_of_bader_electrons_with_the_hole": 0.14, "range_of_the_like_atoms'_initial-state_shifts_from_this_one_eV": [-0.09, 0.12], "correction_for_the_hole's_images_already_included_eV": 3.77}}, {"line": "C 1s", "atom": "C6", "which_is": "C in C9H24HfN3, bonded to 3 H and C", "atoms_like_it_with_itself": 3, "bond_lengths_ang": {"H": [1.09, 1.09, 1.09], "C": [1.53]}, "height_over_the_clean_face's_outermost_heavy_atom_ang": 3.8, "binding_energy_eV": {"r²SCAN": 289.71, "HSE06": 289.75, "PBEsol": 289.68}, "shifts": [{"from": "free Hf(NEtMe)4's C bonded to 3 H and C", "eV": {"r²SCAN": -0.4, "HSE06": -0.37, "PBEsol": -0.43}, "initial-state_part_in_r²SCAN_eV": 0.5, "final-state_part_in_r²SCAN_eV": -0.9}], "in_r²SCAN": {"bader_charge_without_and_with_the_hole_e": [0.04, -1.12], "species'_gain_of_bader_electrons_with_the_hole": 0.15, "range_of_the_like_atoms'_initial-state_shifts_from_this_one_eV": [0.0, 0.29], "correction_for_the_hole's_images_already_included_eV": 3.78}}, {"line": "O 1s", "atom": "O7", "which_is": "surface O bonded to H and 2 Hf, and to Hf of the species", "atoms_like_it_with_itself": 1, "bond_lengths_ang": {"H": [0.96], "Hf": [2.18, 2.32], "species Hf": [2.2]}, "height_over_the_clean_face's_outermost_heavy_atom_ang": 0.0, "binding_energy_eV": {"r²SCAN": 537.26, "HSE06": 537.29, "PBEsol": 537.22}, "shifts": [{"from": "the substrate's own line", "eV": {"r²SCAN": 1.96, "HSE06": 1.98, "PBEsol": 1.82}, "initial-state_part_in_r²SCAN_eV": 1.04, "final-state_part_in_r²SCAN_eV": 0.92}], "in_r²SCAN": {"bader_charge_without_and_with_the_hole_e": [-1.33, -0.87], "correction_for_the_hole's_images_already_included_eV": 3.34}}, {"line": "Hf 4f7/2", "atom": "Hf8", "which_is": "surface Hf bonded to 6 O, and to N of the species", "atoms_like_it_with_itself": 1, "bond_lengths_ang": {"O": [2.01, 2.07, 2.14, 2.16, 2.2, 2.47], "species N": [2.44]}, "height_over_the_clean_face's_outermost_heavy_atom_ang": -0.9, "binding_energy_eV": {"r²SCAN": 21.35, "HSE06": 21.38, "PBEsol": 20.97}, "shifts": [{"from": "the substrate's own line", "eV": {"r²SCAN": -0.04, "HSE06": -0.01, "PBEsol": -0.04}, "initial-state_part_in_r²SCAN_eV": -0.07, "final-state_part_in_r²SCAN_eV": 0.03}], "in_r²SCAN": {"bader_charge_without_and_with_the_hole_e": [2.64, 2.75], "correction_for_the_hole's_images_already_included_eV": 3.27}}, {"line": "O 1s", "atom": "O9", "which_is": "surface O bonded to 2 Hf, and to Hf of the species", "atoms_like_it_with_itself": 2, "bond_lengths_ang": {"Hf": [2.04, 2.16], "species Hf": [2.15]}, "height_over_the_clean_face's_outermost_heavy_atom_ang": -0.6, "binding_energy_eV": {"r²SCAN": 534.84, "HSE06": 534.84, "PBEsol": 534.95}, "shifts": [{"from": "the substrate's own line", "eV": {"r²SCAN": -0.46, "HSE06": -0.47, "PBEsol": -0.46}, "initial-state_part_in_r²SCAN_eV": -0.46, "final-state_part_in_r²SCAN_eV": 0.0}], "in_r²SCAN": {"bader_charge_without_and_with_the_hole_e": [-1.32, -0.8], "range_of_the_like_atoms'_initial-state_shifts_from_this_one_eV": [0.0, 0.27], "correction_for_the_hole's_images_already_included_eV": 3.3}}], "agreement_of_the_functionals": {"shifts_whose_sign_they_agree_on": 8, "shifts_whose_sign_they_disagree_on": 0, "other_shifts_within_0.1_eV_of_zero_in_one_or_more": 2, "their_mean_span": "0.06 eV, or 11% of the shifts' mean size"}, "clean_face's_top_atoms'_binding_energies_in_r²SCAN_eV": ["O bonded to H and 2 Hf, 0.0 Å deep: 536.45", "Hf bonded to 6 O, 1.2 Å deep: 21.38", "Hf bonded to 7 O, 1.5 Å deep: 21.54", "O bonded to 2 Hf, 0.3 Å deep: 534.67", "O bonded to 3 Hf, 1.7 Å deep: 535.20", "O bonded to 4 Hf, 2.8 Å deep: 535.68", "O bonded to H and 2 Hf, 0.7 Å deep: 536.60"], "structure": {"about": "In Å, with z along the outward normal. The atoms with lines are numbered, and the rest of the species and the slab's nearest atoms follow.", "cell_ang": [[10.179, 0.0, 0.0], [0.0, 10.368, 0.0], [0.0, 0.0, 27.0]], "atoms": ["Hf1 0.00 0.00 0.00", "N2 -1.91 1.07 0.11", "C3 -1.73 2.50 0.39", "N4 1.47 0.67 1.31", "C5 -0.31 -1.89 2.49", "C6 -2.48 0.87 2.58", "O7 1.53 -1.05 -1.17", "Hf8 -2.70 0.51 -2.12", "O9 -0.93 -0.68 -1.81", "C 3.21 2.47 1.01", "C 1.83 2.06 1.53", "C 2.46 -0.24 1.86", "H 3.36 2.15 -0.03", "H 4.02 2.02 1.59", "H 3.33 3.55 1.06", "H 1.78 2.29 2.61", "H 1.07 2.69 1.05", "H 3.45 -0.14 1.39", "H 2.15 -1.28 1.73", "H 2.61 -0.08 2.95", "C -2.85 0.55 1.14", "H -2.61 1.93 2.82", "H -1.44 0.60 2.79", "H -3.12 0.31 3.25", "H -2.91 -0.53 1.03", "H -3.85 0.94 0.91", "H -1.35 3.05 -0.47", "H -1.07 2.69 1.24", "H -2.70 2.96 0.64", "C 0.45 -3.16 2.85", "N -0.55 -1.69 1.07", "C -1.35 -2.79 0.55", "H 0.73 -3.15 3.90", "H 1.36 -3.25 2.25", "H -0.14 -4.06 2.68", "H 0.23 -1.02 2.88", "H -1.28 -1.90 3.02", "H -2.29 -2.91 1.12", "H -0.82 -3.75 0.59", "H -1.60 -2.62 -0.50", "H 2.09 -1.72 -0.78", "H -3.29 -1.80 -0.63", "H -3.89 4.16 -0.41", "O -4.34 1.50 -1.51", "H 2.08 3.51 -0.82", "Hf 0.18 -2.13 -2.72", "O -1.54 2.03 -2.92", "O -3.71 -1.10 -1.14", "Hf 2.31 0.53 -2.46", "O -3.33 -0.90 -3.68", "O 0.87 1.49 -1.45", "O -0.94 4.74 -1.95", "O -3.61 4.09 -1.32", "O -3.84 1.62 -4.02", "H -0.32 5.38 -1.53", "O -1.53 -3.18 -3.02", "O 1.73 -0.94 -3.76", "O 0.95 -3.58 -1.51", "Hf 0.20 3.06 -2.70", "O 1.45 4.10 -1.25", "O 4.10 -0.46 -1.93", "H 4.74 0.23 -1.59", "O -0.58 -1.39 -4.61", "O 3.49 2.10 -2.94"]}, "run_times": ["the ground state of a slab in VASP, in PBEsol and then r²SCAN and then HSE06, with its answer to a field (156 atoms): 3,026 s on 16 vCPUs (AMD EPYC).", "a core hole of a slab in VASP, in PBEsol and then r²SCAN and then HSE06, 9 runs (156 atoms): 1,351 to 2,843 s each on 16 vCPUs (AMD EPYC, Intel Xeon)."]}